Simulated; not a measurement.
{"material": "amorphous Ge₀.₉Si₀.₁O₂ on Ge", "family": "amorphous insulators on silicon, germanium and other cubic channels", "design": {"channel": "Ge", "host": "Ge", "guest": "Si", "share": 0.1, "nitrogen": 0}, "what": "one cell of amorphous Ge₀.₉Si₀.₁O₂", "formula": "Ge34O76Si4", "method": "Quenched from the melt with the learned potential PET-MAD, which also gave the vibrations, and relaxed with its cell in r²SCAN (our DFT code). The gap with vibrations is from one snapshot, so its difference from the gap at rest is noisy. A gap is at Γ. It passes over one filled level for every 20 anions, and up to as many empty ones that are spread over fewer than ten atoms. The optical permittivity is from r²SCAN in VASP.", "check_against_measurements": {"summary": "This method failed its check, against internal photoemission from one group on 12 channels and photoemission from seven groups on silicon. Between channels, a change in the insulator's conduction edge over the channel's valence edge was 0.68 eV off (root mean square), where 0.5 was allowed and predicting no change gives 0.70. A change of insulator was 0.69 eV off for electrons, against 0.64, and 0.87 for holes, against 0.92. Without silica, both were about twice as far off as predicting no change. Against internal photoemission, the conduction edges of insulators other than silica lay 0.5 eV too low on silicon, on average, and 0.5 eV too high on germanium. Barriers for holes were 0.7 eV too high on average, and Al₂O₃'s and HfO₂'s on silicon 0.9 to 2.3 eV too high. Nine of the alloy channels weren't compared, SiGe among them. The channel's gap, which the barrier for electrons subtracts, is unchecked, as are the density, the permittivity and the bonds.", "properties": {}}, "caveats": ["By our own rule, a cell is partly crystallised if its cations' strongest Bragg peak is over half a perfect crystal's. Glassy ones have 0.15 to 0.4 of it, and some lie between.", "The hybrid's gaps of these glasses can miss those of real films by about 2 eV either way. Silica's is 9.9 eV against a measured 8.9 (Afanas'ev and Stesmans, 2000)."], "quench_ps": 15.0, "partly_crystallised": false, "density_g_cm3": 3.592, "optical_permittivity_zz": 2.581, "gap_ev": {"r2scan": 4.085, "hse06": 5.319, "dielectric_dependent_pbe0": 7.564, "dielectric_dependent_pbe0_with_vibrations": 7.235}, "cations": {"Ge": {"anions_around": 4.029, "median_bond_angstrom": 1.745}, "Si": {"anions_around": 4.0, "median_bond_angstrom": 1.632}}, "largest_force_left_ev_angstrom": 0.055, "structure_from_learned_potential": {"lattice_angstrom": [[12.156, 0.0, 0.0], [0.0, 12.156, 0.0], [0.0, 0.0, 12.156]], "sites_fractional": [["Ge", 0.9173, 0.3969, 0.7084], ["O", 0.728, 0.8448, 0.9158], ["O", 0.0663, 0.8235, 0.4154], ["O", 0.368, 0.2748, 0.3734], ["O", 0.3699, 0.4966, 0.3445], ["O", 0.1749, 0.8624, 0.8327], ["Ge", 0.0159, 0.1759, 0.8148], ["Ge", 0.6927, 0.1088, 0.4635], ["O", 0.3984, 0.8082, 0.3798], ["Si", 0.71, 0.8762, 0.3703], ["O", 0.0419, 0.4188, 0.7914], ["O", 0.0004, 0.0332, 0.3227], ["Si", 0.6625, 0.9602, 0.9241], ["O", 0.3904, 0.863, 0.7834], ["O", 0.9964, 0.249, 0.415], ["O", 0.4163, 0.1804, 0.1443], ["O", 0.606, 0.6529, 0.9291], ["Si", 0.1113, 0.7519, 0.1583], ["O", 0.5481, 0.26, 0.9826], ["O", 0.4385, 0.4792, 0.9363], ["Ge", 0.7125, 0.725, 0.9923], ["Ge", 0.9542, 0.5845, 0.5868], ["O", 0.1897, 0.1109, 0.4218], ["O", 0.8717, 0.6579, 0.4957], ["Ge", 0.664, 0.3003, 0.9093], ["Ge", 0.3232, 0.5514, 0.9818], ["O", 0.981, 0.4347, 0.563], ["O", 0.0487, 0.6359, 0.1361], ["O", 0.6733, 0.7528, 0.4101], ["O", 0.5744, 0.1727, 0.4147], ["O", 0.6313, 0.9188, 0.2701], ["O", 0.2717, 0.3669, 0.1754], ["O", 0.3626, 0.4007, 0.5719], ["O", 0.3899, 0.0545, 0.3532], ["Ge", 0.5725, 0.8672, 0.1485], ["Ge", 0.4345, 0.1621, 0.4356], ["O", 0.5917, 0.9771, 0.8085], ["O", 0.1768, 0.4064, 0.436], ["O", 0.432, 0.8349, 0.1598], ["Ge", 0.5331, 0.2612, 0.1257], ["Ge", 0.3806, 0.4564, 0.2057], ["O", 0.5688, 0.3235, 0.632], ["Ge", 0.0467, 0.1155, 0.4303], ["O", 0.832, 0.5561, 0.1786], ["O", 0.6579, 0.5884, 0.5724], ["O", 0.2017, 0.1494, 0.1941], ["Ge", 0.5184, 0.887, 0.7221], ["Ge", 0.2556, 0.0682, 0.3003], ["O", 0.2488, 0.8057, 0.5607], ["O", 0.0852, 0.6397, 0.57], ["Ge", 0.0383, 0.3829, 0.4355], ["Ge", 0.9782, 0.8915, 0.3247], ["Ge", 0.3872, 0.8044, 0.5218], ["Ge", 0.4289, 0.2932, 0.644], ["O", 0.7782, 0.3738, 0.6599], ["Ge", 0.5556, 0.5326, 0.873], ["O", 0.4049, 0.1664, 0.5765], ["O", 0.0057, 0.0655, 0.5567], ["Ge", 0.2863, 0.2362, 0.1183], ["Ge", 0.2793, 0.201, 0.8487], ["Ge", 0.0668, 0.9892, 0.6626], ["O", 0.6577, 0.753, 0.123], ["Ge", 0.326, 0.8243, 0.2575], ["O", 0.5983, 0.7683, 0.7109], ["O", 0.8387, 0.8676, 0.3389], ["O", 0.8526, 0.1242, 0.1431], ["O", 0.2351, 0.9362, 0.2522], ["O", 0.9287, 0.2518, 0.7305], ["O", 0.1539, 0.8016, 0.0428], ["O", 0.211, 0.0067, 0.6685], ["O", 0.0023, 0.0364, 0.7798], ["O", 0.7353, 0.5148, 0.3768], ["O", 0.8094, 0.3372, 0.2389], ["O", 0.6917, 0.9649, 0.4708], ["O", 0.6372, 0.1891, 0.1896], ["O", 0.7531, 0.0577, 0.936], ["Ge", 0.3194, 0.3959, 0.4353], ["O", 0.2202, 0.7275, 0.2349], ["O", 0.6757, 0.2248, 0.7891], ["Si", 0.6899, 0.2739, 0.6653], ["O", 0.0336, 0.8512, 0.6414], ["O", 0.9722, 0.4697, 0.343], ["O", 0.3785, 0.2792, 0.7776], ["O", 0.8471, 0.6776, 0.9946], ["O", 0.7799, 0.281, 0.9907], ["O", 0.9746, 0.1683, 0.9528], ["O", 0.4684, 0.9102, 0.584], ["O", 0.5089, 0.5514, 0.7392], ["O", 0.0173, 0.8368, 0.2002], ["O", 0.7918, 0.1406, 0.3642], ["O", 0.2584, 0.2514, 0.9803], ["O", 0.8933, 0.5481, 0.7099], ["Ge", 0.8407, 0.1509, 0.0023], ["Ge", 0.9255, 0.59, 0.0768], ["O", 0.7236, 0.1685, 0.589], ["O", 0.9702, 0.4828, 0.9933], ["O", 0.6642, 0.4402, 0.88], ["O", 0.4372, 0.6761, 0.5619], ["Ge", 0.0749, 0.5091, 0.8968], ["O", 0.3549, 0.5703, 0.1222], ["Ge", 0.8376, 0.4662, 0.2886], ["Ge", 0.1804, 0.7459, 0.9143], ["Ge", 0.2773, 0.9508, 0.7847], ["Ge", 0.7332, 0.6321, 0.4603], ["O", 0.3093, 0.6801, 0.919], ["O", 0.0805, 0.6522, 0.8679], ["O", 0.5834, 0.9566, 0.0342], ["O", 0.1516, 0.2137, 0.7849], ["Ge", 0.5509, 0.649, 0.6445], ["O", 0.2046, 0.4754, 0.9518], ["O", 0.3196, 0.0633, 0.8637], ["Ge", 0.7724, 0.2002, 0.2355], ["Ge", 0.1097, 0.7792, 0.5435], ["O", 0.5094, 0.3947, 0.1775]]}, "structure_after_r2scan": {"lattice_angstrom": [[11.753, -0.102, -0.334], [-0.102, 12.402, -0.121], [-0.334, -0.121, 12.055]], "sites_fractional": [["Ge", 0.9291, 0.3946, 0.7057], ["O", 0.7345, 0.8537, 0.9359], ["O", 0.0691, 0.8129, 0.4046], ["O", 0.3697, 0.269, 0.3727], ["O", 0.3878, 0.4852, 0.3574], ["O", 0.1831, 0.8695, 0.8531], ["Ge", 0.0144, 0.1707, 0.8132], ["Ge", 0.7009, 0.1065, 0.4693], ["O", 0.3893, 0.8076, 0.3732], ["Si", 0.7059, 0.8804, 0.3776], ["O", 0.0635, 0.4118, 0.7872], ["O", 0.001, 0.0247, 0.3172], ["Si", 0.6685, 0.9672, 0.9348], ["O", 0.3979, 0.86, 0.7823], ["O", 0.9889, 0.2471, 0.4104], ["O", 0.4204, 0.178, 0.142], ["O", 0.5959, 0.6648, 0.9243], ["Si", 0.0855, 0.7383, 0.1493], ["O", 0.5487, 0.2702, 0.9832], ["O", 0.431, 0.4921, 0.9294], ["Ge", 0.7022, 0.735, 0.0027], ["Ge", 0.9613, 0.5808, 0.5872], ["O", 0.1864, 0.1195, 0.4174], ["O", 0.8727, 0.6554, 0.4984], ["Ge", 0.6671, 0.3127, 0.9143], ["Ge", 0.3314, 0.5644, 0.0014], ["O", 0.9876, 0.4328, 0.5604], ["O", 0.022, 0.6218, 0.1638], ["O", 0.6637, 0.7629, 0.4199], ["O", 0.5807, 0.1675, 0.4099], ["O", 0.6226, 0.9272, 0.2778], ["O", 0.282, 0.3666, 0.1745], ["O", 0.3475, 0.384, 0.5782], ["O", 0.3849, 0.0519, 0.3481], ["Ge", 0.5617, 0.8802, 0.1495], ["Ge", 0.4373, 0.1577, 0.4334], ["O", 0.6038, 0.9767, 0.8098], ["O", 0.1745, 0.4067, 0.413], ["O", 0.4148, 0.8577, 0.153], ["Ge", 0.5421, 0.2565, 0.1268], ["Ge", 0.3998, 0.4494, 0.2167], ["O", 0.5686, 0.3212, 0.6276], ["Ge", 0.0389, 0.1152, 0.4264], ["O", 0.8239, 0.4857, 0.1412], ["O", 0.6555, 0.586, 0.5587], ["O", 0.197, 0.1506, 0.1854], ["Ge", 0.5285, 0.8828, 0.7218], ["Ge", 0.2439, 0.0693, 0.2954], ["O", 0.2509, 0.8126, 0.564], ["O", 0.0929, 0.6408, 0.567], ["Ge", 0.0332, 0.3805, 0.4292], ["Ge", 0.976, 0.8857, 0.318], ["Ge", 0.3877, 0.805, 0.5166], ["Ge", 0.4278, 0.2832, 0.6452], ["O", 0.7817, 0.3778, 0.6588], ["Ge", 0.5532, 0.5397, 0.8703], ["O", 0.4094, 0.1573, 0.5747], ["O", 0.002, 0.0668, 0.5528], ["Ge", 0.2874, 0.2366, 0.1176], ["Ge", 0.2862, 0.1945, 0.8498], ["Ge", 0.0608, 0.9876, 0.6603], ["O", 0.6394, 0.7627, 0.1282], ["Ge", 0.3125, 0.8331, 0.2497], ["O", 0.608, 0.7655, 0.709], ["O", 0.8342, 0.862, 0.3415], ["O", 0.8825, 0.1632, 0.1582], ["O", 0.2139, 0.9376, 0.2516], ["O", 0.9283, 0.2521, 0.7301], ["O", 0.0928, 0.7592, 0.0185], ["O", 0.2104, 0.0011, 0.6748], ["O", 0.991, 0.0338, 0.7743], ["O", 0.7265, 0.5539, 0.337], ["O", 0.7691, 0.3336, 0.3024], ["O", 0.6994, 0.9667, 0.4817], ["O", 0.6513, 0.1752, 0.1753], ["O", 0.7594, 0.0663, 0.9558], ["Ge", 0.32, 0.3871, 0.4349], ["O", 0.2133, 0.731, 0.2092], ["O", 0.6799, 0.2361, 0.794], ["Si", 0.6943, 0.2765, 0.6677], ["O", 0.0267, 0.8517, 0.6307], ["O", 0.96, 0.469, 0.3425], ["O", 0.3865, 0.2706, 0.7804], ["O", 0.8334, 0.6775, 0.0192], ["O", 0.7902, 0.2928, 0.9973], ["O", 0.984, 0.1713, 0.9539], ["O", 0.4763, 0.9081, 0.5824], ["O", 0.5142, 0.5505, 0.7299], ["O", 0.0015, 0.8323, 0.1894], ["O", 0.8005, 0.1236, 0.3678], ["O", 0.258, 0.2532, 0.9769], ["O", 0.9102, 0.5446, 0.7124], ["Ge", 0.8523, 0.1665, 0.0137], ["Ge", 0.9126, 0.572, 0.0718], ["O", 0.7298, 0.1702, 0.5964], ["O", 0.9628, 0.5033, 0.9591], ["O", 0.6648, 0.4505, 0.8896], ["O", 0.4347, 0.6776, 0.5543], ["Ge", 0.0847, 0.5172, 0.8833], ["O", 0.3847, 0.567, 0.1404], ["Ge", 0.8205, 0.4626, 0.282], ["Ge", 0.1821, 0.7428, 0.9106], ["Ge", 0.2851, 0.9485, 0.7915], ["Ge", 0.7287, 0.6411, 0.452], ["O", 0.3173, 0.6979, 0.9572], ["O", 0.1145, 0.6432, 0.8233], ["O", 0.58, 0.9648, 0.0359], ["O", 0.1541, 0.1983, 0.7776], ["Ge", 0.5548, 0.6478, 0.6381], ["O", 0.2002, 0.4969, 0.9798], ["O", 0.3337, 0.0624, 0.8697], ["Ge", 0.7798, 0.2025, 0.2502], ["Ge", 0.1083, 0.7783, 0.5397], ["O", 0.5287, 0.3843, 0.1912]]}, "run_times": ["r²SCAN and HSE06 on the channel's crystal in our DFT code (8 atoms): 44 s on 16 vCPUs (Intel Xeon).", "melt, quench and vibrations of the glass with PET-MAD, 6 runs (114 atoms): 1,705 to 5,040 s each on 4 vCPUs (AMD EPYC, Intel Xeon).", "r²SCAN relaxation of the glass in our DFT code, 6 runs (114 atoms): 172 to 354 s each on 16 vCPUs (AMD EPYC, Intel Xeon).", "levels of the glass in our DFT code, once with HSE06 and twice with dielectric-dependent PBE0, 6 runs (114 atoms): 438 to 730 s each on 16 vCPUs (AMD EPYC, Intel Xeon).", "melt and quench of the insulator on the channel with PET-MAD, 10 runs (245 atoms): 631 to 1,643 s each on 16 vCPUs (AMD EPYC, Intel Xeon).", "r²SCAN relaxation of the stack in our DFT code, 10 runs (245 atoms): 333 to 1,395 s each on 16 vCPUs (AMD EPYC, Intel Xeon)."]}